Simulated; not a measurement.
{"formula": "WSi2", "space_group": "I4/mmm", "property": "the elastic constants, and the bulk, shear and Young's moduli", "method": {"name": "small strains, starting from the crystal as relaxed in BEEF-vdW", "program": "VASP 6.6.1", "run_in": "BEEF-vdW", "as_run": ["VASP strained the relaxed crystal, in BEEF-vdW."], "in_general": "The cell is strained slightly along each independent direction, its atoms are relaxed, and the elastic constants are read from the stresses, in the ground state's own method and magnetic order. The moduli are Hill's means for a dense polycrystal at 0 K. They say how a perfect crystal gives at first, and nothing of when it yields or breaks. Our DFT code, VASP or ABINIT gives the forces and stresses, and our own scripts fit the constants to them. Outside our DFT code they also relax the atoms, and they correct VASP's stress for its cutoff."}, "notes": ["VASP strained the relaxed crystal, in BEEF-vdW."], "structure": {"cell": {"a": 3.222, "c": 7.858}, "sites": [["W", "2a", 0, 0, 0], ["Si", "4e", 0, 0, 0.3342]], "relaxed_in": "BEEF-vdW", "starting_structure": "a measured one from the Crystallography Open Database"}, "values": {"bulk_modulus_in_GPa": 222, "shear_modulus_in_GPa": 194, "Young's_modulus_in_GPa": 450}, "notes_on_the_results": {"notes": ["Elastic constants in GPa (atoms relaxed under strains of about 2%, x along a and y in the plane of a and b): C₁₁ = 425, C₁₂ = 119, C₁₃ = 93.3, C₃₃ = 541, C₄₄ = 203, C₆₆ = 206.", "A polycrystal, by Hill's mean: bulk modulus 222 GPa, shear modulus 194 GPa, Young's modulus 450 GPa, Poisson's ratio 0.16."]}, "run_times": {"this_calculation": ["The learned potential PET-OMat, finite-difference Hessian to precondition DFT's relaxation, 4 runs (3 atoms): 12 s each on 4 vCPUs (AMD EPYC), summing to 48 s.", "VASP, BEEF-vdW relaxation in a fixed cell for the elastic constants, 4 runs (3 atoms, 23×23×23 k-mesh, 2 steps): 3.0 to 12 min each on 16 vCPUs, summing to 26 min.", "Together these used 6.9 vCPU-hours."]}}